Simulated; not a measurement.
{"formula": "Ag6Ga2Sn", "space_group": "C2/c", "property": "Mössbauer parameters", "of": {"nucleus": "119Sn"}, "method": {"name": "r²SCAN", "program": "dft", "known_error": "In our tests its isomer shifts missed 27 measured ones by 0.12 mm/s on average, and its splittings were typically a quarter off, and too large for tin(II)."}, "notes": ["The parameters are for atoms at rest. Velocities are for the γ ray of 23.87 keV. The splitting has the sign of eQVzz, for the excited level's tabulated quadrupole moment Q of −132 mb (Stone, IAEA, INDC(NDS)-0833, 2021).", "The isomer shift is against CaSnO₃ or SnO₂, from the density at the nucleus by a straight line that is fitted to the measured shifts of 27 sites. How well it ranks similar crystals hasn't been tested.", "Spin–orbit coupling is left out, which can move the gradients at and beside Sn. In our tests it moved some heavy elements' by next to nothing, and Bi's in Bi₂Se₃ by over half.", "Where the asymmetry is near 1, the signs and Vzz's axis say little.", "The remaining notes are on the crystal's structure and ground state.", "r²SCAN puts grey tin, the reference for Sn, about 0.1 eV per atom too far below white tin, the metal (against the real difference in Mehl et al., arXiv:2010.07168). So a metal's formation energy can be about 0.1 eV too high for each Sn atom, as our fit to measured intermetallics also finds, with a wide scatter. That changes its energy above the hull only where elemental Sn is a competing phase."], "values": {"sites": {"Sn": {"isomer_shift_mm_per_s": 2.31, "quadrupole_splitting_mm_per_s": 0.88, "Vzz_1e21_V_per_m2": -9.48, "asymmetry": 0.87, "Vzz_axis": "at 23° to its shortest bond (to Ag)"}}}, "structure": {"cell": {"a": 17.387, "b": 8.771, "c": 4.45, "beta": 103.22}, "sites": [["Ag", "8f", 0.0612, 0.1064, 0.0707], ["Ag", "8f", 0.1482, 0.3922, 0.1956], ["Ag", "8f", 0.2331, 0.1127, 0.208], ["Ga", "8f", 0.1421, 0.1862, 0.6431], ["Sn", "4e", 0, 0.6103, 0.25]], "relaxed_in": "r²SCAN", "starting_structure": "a calculated one from the Alexandria database"}, "ground_state": {"method": "r²SCAN", "program": "dft", "energy_above_hull_meV_per_atom": 64, "magnetic_order": "none"}, "notes_on_the_results": {"notes": ["By Löwdin's projections, Sn's valence shell holds 1.54 s and 2.76 p electrons, of which the p orbital along the axis of Vzz holds 1.01 electrons, and the two across it 0.87 each on average. These counts move charge from anions to cations, so they compare only between sites with like neighbours, and to about 0.03 electron. In our tests an imbalance of under 0.2 electron followed the gradient poorly. In a few test crystals an s electron was worth about +3.6 mm/s of shift, and a p electron −0.4."]}, "run_times": {"this_property": ["r²SCAN single point with electric field gradients, 2 runs (18 atoms): 33 s (288 k-points) and 64 s (648 k-points) on 16 vCPUs (Intel Xeon).", "r²SCAN single point (18 atoms, 288 k-points): 38 s on 16 vCPUs (Intel Xeon).", "Together these used 36 vCPU-minutes."]}}